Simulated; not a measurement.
{"series": "Core levels after adsorption of hexyne on hydroxylated crystalline oxides", "what_changes": "the oxide", "about": "These values are gathered from the members' own records, and the series may have further members that aren't given here. A pair of members is compared in the methods that have both. The methods disagree on it if two put it in opposite orders, each by more than any stated margin, and it's otherwise too close to tell if one is within that margin. Signs are counted likewise. A percentage is null where the mean size is within the margin. Agreement between methods doesn't show that they're right.", "quantities": [{"quantity": "C 1s binding energy from the clean face's vacuum level, in eV", "methods_and_checks": ["Plane-wave PAW DFT in VASP 6.6.1, as the difference of total energies with and without a core hole, corrected on a surface for the hole's periodic images. Each functional takes the same structure, which r²SCAN+rVV10 in our DFT code relaxed, mostly from a learned potential's proposal. Each element's binding energies are tied to one measured line, so the functionals' agreement on their size shows little, and it's their changes between members that test them. The runs have a frozen core, and on our test molecules r²SCAN's 2p shifts of Al, Si, P and S were on average 6 to 7% larger than all-electron PySCF's, by up to 0.6 eV, and some metals' were off by as large a share or more. A small shift whose initial- and final-state parts nearly cancel can be off by a larger one. A member with unlike atoms of an element gives the sort that its note names. Unless the quantity names an element, that atom can be of another element from one member to the next, as the one that binds comes first. Outside metals each face has its own zero, its vacuum level, so a change of binding energy between faces includes that of their potentials, and spectra wouldn't show it as it stands. Members can differ in their site and coverage, and their own records have the known errors."], "members": [{"member": "hydroxylated α-Al₂O₃(0001), with 15.3 bridging OH per nm²", "note": "1s of C in hexyne (which has no bond to the surface), bonded to 2 C", "r²SCAN": 289.11, "HSE06": 289.2, "PBEsol": 289.21}, {"member": "α-cristobalite SiO₂(101) with 4.9 single silanols per nm²", "note": "1s of C in hexyne (which has no bond to the surface), bonded to 3 H and C; its sort is unchecked against measurements", "r²SCAN": 290.14, "HSE06": 290.15, "PBEsol": 290.11}]}, {"quantity": "shift from free hexyne's C bonded to 2 C, in eV", "methods_and_checks": ["Plane-wave PAW DFT in VASP 6.6.1, as the difference of total energies with and without a core hole, corrected on a surface for the hole's periodic images. Each functional takes the same structure, which r²SCAN+rVV10 in our DFT code relaxed, mostly from a learned potential's proposal. Each element's binding energies are tied to one measured line, so the functionals' agreement on their size shows little, and it's their changes between members that test them. The runs have a frozen core, and on our test molecules r²SCAN's 2p shifts of Al, Si, P and S were on average 6 to 7% larger than all-electron PySCF's, by up to 0.6 eV, and some metals' were off by as large a share or more. A small shift whose initial- and final-state parts nearly cancel can be off by a larger one. A member with unlike atoms of an element gives the sort that its note names. Unless the quantity names an element, that atom can be of another element from one member to the next, as the one that binds comes first. Outside metals each face has its own zero, its vacuum level, so a change of binding energy between faces includes that of their potentials, and spectra wouldn't show it as it stands. Members can differ in their site and coverage, and their own records have the known errors."], "members": [{"member": "hydroxylated α-Al₂O₃(0001), with 15.3 bridging OH per nm²", "note": "1s of C in hexyne (which has no bond to the surface), bonded to 2 C; counted from free hexyne's C bonded to 2 C", "r²SCAN": -0.69, "HSE06": -0.69, "PBEsol": -0.72}, {"member": "α-cristobalite SiO₂(101) with 4.9 single silanols per nm²", "note": "1s of C in hexyne (which has no bond to the surface), bonded to 2 C; counted from free hexyne's C bonded to 2 C; its sort is unchecked against measurements", "r²SCAN": 0.13, "HSE06": 0.13, "PBEsol": 0.09}], "agreement": {"margin": 0.1, "all methods": {"on_each_member's_sign": {"agree": 1, "disagree": 0, "too_close_to_tell": 1}, "on_each_pair's_order": {"agree": 1, "disagree": 0}}, "HSE06 against r²SCAN": {"on_each_member's_sign": {"agree": 2, "disagree": 0}, "on_each_pair's_order": {"agree": 1, "disagree": 0}, "mean_difference": 0.0, "mean_absolute_difference_as_percent_of_the_mean_size": 0.0, "mean_absolute_difference_in_changes_between_members_as_percent_of_their_mean_size": 0.0}, "PBEsol against r²SCAN": {"on_each_member's_sign": {"agree": 1, "disagree": 0, "too_close_to_tell": 1}, "on_each_pair's_order": {"agree": 1, "disagree": 0}, "mean_difference": -0.035, "mean_absolute_difference_as_percent_of_the_mean_size": 8.5, "mean_absolute_difference_in_changes_between_members_as_percent_of_their_mean_size": 1.2}}}, {"quantity": "shift from free hexyne's C bonded to 2 H and 2 C, in eV", "methods_and_checks": ["Plane-wave PAW DFT in VASP 6.6.1, as the difference of total energies with and without a core hole, corrected on a surface for the hole's periodic images. Each functional takes the same structure, which r²SCAN+rVV10 in our DFT code relaxed, mostly from a learned potential's proposal. Each element's binding energies are tied to one measured line, so the functionals' agreement on their size shows little, and it's their changes between members that test them. The runs have a frozen core, and on our test molecules r²SCAN's 2p shifts of Al, Si, P and S were on average 6 to 7% larger than all-electron PySCF's, by up to 0.6 eV, and some metals' were off by as large a share or more. A small shift whose initial- and final-state parts nearly cancel can be off by a larger one. A member with unlike atoms of an element gives the sort that its note names. Unless the quantity names an element, that atom can be of another element from one member to the next, as the one that binds comes first. Outside metals each face has its own zero, its vacuum level, so a change of binding energy between faces includes that of their potentials, and spectra wouldn't show it as it stands. Members can differ in their site and coverage, and their own records have the known errors."], "members": [{"member": "hydroxylated α-Al₂O₃(0001), with 15.3 bridging OH per nm²", "note": "1s of C in hexyne (which has no bond to the surface), bonded to 2 H and 2 C; counted from free hexyne's C bonded to 2 H and 2 C", "r²SCAN": -1.03, "HSE06": -1.04, "PBEsol": -1.08}, {"member": "α-cristobalite SiO₂(101) with 4.9 single silanols per nm²", "note": "1s of C in hexyne (which has no bond to the surface), bonded to 2 H and 2 C; counted from free hexyne's C bonded to 2 H and 2 C; its sort is unchecked against measurements", "r²SCAN": -0.31, "HSE06": -0.32, "PBEsol": -0.36}], "agreement": {"margin": 0.1, "all methods": {"on_each_member's_sign": {"agree": 2, "disagree": 0}, "on_each_pair's_order": {"agree": 1, "disagree": 0}}, "HSE06 against r²SCAN": {"on_each_member's_sign": {"agree": 2, "disagree": 0}, "on_each_pair's_order": {"agree": 1, "disagree": 0}, "mean_difference": -0.01, "mean_absolute_difference_as_percent_of_the_mean_size": 1.5, "mean_absolute_difference_in_changes_between_members_as_percent_of_their_mean_size": 0.0}, "PBEsol against r²SCAN": {"on_each_member's_sign": {"agree": 2, "disagree": 0}, "on_each_pair's_order": {"agree": 1, "disagree": 0}, "mean_difference": -0.05, "mean_absolute_difference_as_percent_of_the_mean_size": 7.5, "mean_absolute_difference_in_changes_between_members_as_percent_of_their_mean_size": 0.0}}}, {"quantity": "shift from free hexyne's C bonded to 3 H and C, in eV", "methods_and_checks": ["Plane-wave PAW DFT in VASP 6.6.1, as the difference of total energies with and without a core hole, corrected on a surface for the hole's periodic images. Each functional takes the same structure, which r²SCAN+rVV10 in our DFT code relaxed, mostly from a learned potential's proposal. Each element's binding energies are tied to one measured line, so the functionals' agreement on their size shows little, and it's their changes between members that test them. The runs have a frozen core, and on our test molecules r²SCAN's 2p shifts of Al, Si, P and S were on average 6 to 7% larger than all-electron PySCF's, by up to 0.6 eV, and some metals' were off by as large a share or more. A small shift whose initial- and final-state parts nearly cancel can be off by a larger one. A member with unlike atoms of an element gives the sort that its note names. Unless the quantity names an element, that atom can be of another element from one member to the next, as the one that binds comes first. Outside metals each face has its own zero, its vacuum level, so a change of binding energy between faces includes that of their potentials, and spectra wouldn't show it as it stands. Members can differ in their site and coverage, and their own records have the known errors."], "members": [{"member": "hydroxylated α-Al₂O₃(0001), with 15.3 bridging OH per nm²", "note": "1s of C in hexyne (which has no bond to the surface), bonded to 3 H and C; counted from free hexyne's C bonded to 3 H and C", "r²SCAN": -0.95, "HSE06": -0.96, "PBEsol": -1.0}, {"member": "α-cristobalite SiO₂(101) with 4.9 single silanols per nm²", "note": "1s of C in hexyne (which has no bond to the surface), bonded to 3 H and C; counted from free hexyne's C bonded to 3 H and C; its sort is unchecked against measurements", "r²SCAN": -0.45, "HSE06": -0.46, "PBEsol": -0.5}], "agreement": {"margin": 0.1, "all methods": {"on_each_member's_sign": {"agree": 2, "disagree": 0}, "on_each_pair's_order": {"agree": 1, "disagree": 0}}, "HSE06 against r²SCAN": {"on_each_member's_sign": {"agree": 2, "disagree": 0}, "on_each_pair's_order": {"agree": 1, "disagree": 0}, "mean_difference": -0.01, "mean_absolute_difference_as_percent_of_the_mean_size": 1.4, "mean_absolute_difference_in_changes_between_members_as_percent_of_their_mean_size": 0.0}, "PBEsol against r²SCAN": {"on_each_member's_sign": {"agree": 2, "disagree": 0}, "on_each_pair's_order": {"agree": 1, "disagree": 0}, "mean_difference": -0.05, "mean_absolute_difference_as_percent_of_the_mean_size": 7.1, "mean_absolute_difference_in_changes_between_members_as_percent_of_their_mean_size": 0.0}}}]}